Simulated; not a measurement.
{"formula": "CsAcVS4", "space_group": "P2_1/m", "property": "Bader charges", "method": {"name": "r²SCAN+rVV10, with Bader's analysis of the density", "program": "our DFT code", "known_error": "In our tests on over 100 crystals, our DFT code's and VASP's mean charges of an element differed by 0.01 e in the median, and by about 0.3 e at most, in perchlorates, where our DFT code's match a calculation with all the electrons."}, "notes": ["A Bader charge is not an oxidation state: in a salt it's usually smaller, and in an alloy it also counts how the atoms share the space.", "Our own script averages the atoms' charges, and gives any maximum of the density on a bond between two like atoms of a non-metal or metalloid to those atoms.", "The values leave out spin–orbit coupling.", "The remaining notes are on the crystal's structure and ground state.", "Without a U, the gap in r²SCAN+rVV10 of a compound with moments on an open d shell can be several times too narrow.", "r²SCAN+rVV10 can choose the wrong magnetic order, or give one to a crystal that really has none."], "caution": "The crystal's structure or ground state is in some doubt; see the notes after the results.", "values": {"mean_charges_e": {"Cs": 0.83, "Ac": 2.09, "V": 1.53, "S": -1.11}, "mean_basin_volumes_Å3": {"Cs": 38.6, "Ac": 24.6, "V": 10.1, "S": 33.5}}, "structure": {"cell": {"a": 6.866, "b": 6.784, "c": 9.431, "beta": 108.38}, "sites": [["Cs", "2e", 0.2285, 0.25, 0.4373], ["Ac", "2e", 0.2669, 0.25, 0.9521], ["V", "2e", 0.7126, 0.25, 0.8233], ["S", "2e", 0.8903, 0.25, 0.062], ["S", "2e", 0.8951, 0.25, 0.6717], ["S", "4f", 0.5041, 0.0006, 0.2132]], "relaxed_in": "r²SCAN+rVV10", "starting_structure": "a calculated one from the Alexandria database"}, "ground_state": {"method": "r²SCAN+rVV10", "program": "our DFT code", "energy_above_hull_meV_per_atom": 48, "magnetic_order": "antiferromagnetic"}, "notes_on_the_results": {"notes": ["The remaining notes are on the crystal's structure and ground state.", "The ground state's band edges weren't searched for again with spin–orbit coupling, so its gap with that may be too wide."]}, "run_times": {"this_property": ["Our DFT code, r²SCAN+rVV10 single point with Bader charges (28 atoms, 48 k-points, spin-polarised): 2.3 min on 16 vCPUs (AMD EPYC)."]}}